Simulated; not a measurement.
{"series": "exchange with a surface group, as the crystal changes (reaction: AsH₃(g) + CH₃* → AsH₂* + CH₄(g); face: (001)-2×4 with mixed dimers; cover of the other sites: none; other atom's group: H)", "what_changes": "the crystal", "about": "These values are gathered from the members' own records, and the series may have further members that aren't given here. A pair of members is compared in the methods that have both. The methods disagree on it if two put it in opposite orders, each by more than any stated margin, and it's otherwise too close to tell if one is within that margin. Signs are counted likewise. A percentage is null where the mean size is within the margin. Agreement between methods doesn't show that they're right.", "quantities": [{"quantity": "the barrier from the lowest earlier minimum on the surface to the saddle, in eV", "methods_and_checks": ["Plane-wave PAW DFT on slabs in the DFT code, with no zero-point terms. A learned potential proposed the structures, r²SCAN+rVV10 converged them, and any other method is a single point on those. This sort of step hasn't been checked against measurements. Where 17 of our saddles' energies from the gas were set against experiments, mostly for small molecules on silicon and metals, r²SCAN+rVV10 was off by 0.38 eV on average (70% of their mean size), and too low in 16. On the same structures the error was 0.30 eV (55%) in rev-vdW-DF2, 0.28 eV (51%) in RPBE. RPBE has no dispersion term, so can put a state that dispersion binds, as it does a large adsorbed molecule, far too high. The methods' agreement is therefore also counted without it."], "members": [{"member": "GaP, at a surface Ga atom", "note": "Its own record lists a doubt. It counts from the gas bound at another site.", "r²SCAN+rVV10": 1.68, "HSE06-D3(BJ)": 1.72, "rev-vdW-DF2": 1.62, "RPBE": 1.81, "ωB97M-V": 2.01}, {"member": "InP, at a surface In atom", "r²SCAN+rVV10": 1.23, "HSE06-D3(BJ)": 1.28, "rev-vdW-DF2": 1.26, "RPBE": 1.45}], "agreement": {"margin": 0.03, "all methods but RPBE": {"on_each_member's_sign": {"agree": 2, "disagree": 0}, "on_each_pair's_order": {"agree": 1, "disagree": 0}}, "all methods": {"on_each_member's_sign": {"agree": 2, "disagree": 0}, "on_each_pair's_order": {"agree": 1, "disagree": 0}}, "HSE06-D3(BJ) against r²SCAN+rVV10": {"on_each_member's_sign": {"agree": 2, "disagree": 0}, "on_each_pair's_order": {"agree": 1, "disagree": 0}, "mean_difference": 0.045, "mean_absolute_difference_as_percent_of_the_mean_size": 3.1, "mean_absolute_difference_in_changes_between_members_as_percent_of_their_mean_size": 2.2}, "rev-vdW-DF2 against r²SCAN+rVV10": {"on_each_member's_sign": {"agree": 2, "disagree": 0}, "on_each_pair's_order": {"agree": 1, "disagree": 0}, "mean_difference": -0.015, "mean_absolute_difference_as_percent_of_the_mean_size": 3.1, "mean_absolute_difference_in_changes_between_members_as_percent_of_their_mean_size": 20.0}, "RPBE against r²SCAN+rVV10": {"on_each_member's_sign": {"agree": 2, "disagree": 0}, "on_each_pair's_order": {"agree": 1, "disagree": 0}, "mean_difference": 0.175, "mean_absolute_difference_as_percent_of_the_mean_size": 12.0, "mean_absolute_difference_in_changes_between_members_as_percent_of_their_mean_size": 20.0}}}, {"quantity": "the largest rise on the whole way from the reactants to the products, any desorption included, in eV", "methods_and_checks": ["Plane-wave PAW DFT on slabs in the DFT code, with no zero-point terms. A learned potential proposed the structures, r²SCAN+rVV10 converged them, and any other method is a single point on those. This sort of step hasn't been checked against measurements. Where 17 of our saddles' energies from the gas were set against experiments, mostly for small molecules on silicon and metals, r²SCAN+rVV10 was off by 0.38 eV on average (70% of their mean size), and too low in 16. On the same structures the error was 0.30 eV (55%) in rev-vdW-DF2, 0.28 eV (51%) in RPBE. RPBE has no dispersion term, so can put a state that dispersion binds, as it does a large adsorbed molecule, far too high. The methods' agreement is therefore also counted without it."], "members": [{"member": "GaP, at a surface Ga atom", "note": "Its own record lists a doubt. It counts from the gas bound at another site.", "r²SCAN+rVV10": 1.68, "HSE06-D3(BJ)": 1.72, "rev-vdW-DF2": 1.62, "RPBE": 1.81, "ωB97M-V": 2.01}, {"member": "InP, at a surface In atom", "r²SCAN+rVV10": 1.23, "HSE06-D3(BJ)": 1.28, "rev-vdW-DF2": 1.26, "RPBE": 1.61}], "agreement": {"margin": 0.03, "all methods but RPBE": {"on_each_member's_sign": {"agree": 2, "disagree": 0}, "on_each_pair's_order": {"agree": 1, "disagree": 0}}, "all methods": {"on_each_member's_sign": {"agree": 2, "disagree": 0}, "on_each_pair's_order": {"agree": 1, "disagree": 0}}, "HSE06-D3(BJ) against r²SCAN+rVV10": {"on_each_member's_sign": {"agree": 2, "disagree": 0}, "on_each_pair's_order": {"agree": 1, "disagree": 0}, "mean_difference": 0.045, "mean_absolute_difference_as_percent_of_the_mean_size": 3.1, "mean_absolute_difference_in_changes_between_members_as_percent_of_their_mean_size": 2.2}, "rev-vdW-DF2 against r²SCAN+rVV10": {"on_each_member's_sign": {"agree": 2, "disagree": 0}, "on_each_pair's_order": {"agree": 1, "disagree": 0}, "mean_difference": -0.015, "mean_absolute_difference_as_percent_of_the_mean_size": 3.1, "mean_absolute_difference_in_changes_between_members_as_percent_of_their_mean_size": 20.0}, "RPBE against r²SCAN+rVV10": {"on_each_member's_sign": {"agree": 2, "disagree": 0}, "on_each_pair's_order": {"agree": 1, "disagree": 0}, "mean_difference": 0.255, "mean_absolute_difference_as_percent_of_the_mean_size": 17.5, "mean_absolute_difference_in_changes_between_members_as_percent_of_their_mean_size": 55.6}}}, {"quantity": "the saddle's energy from the gas, in eV", "methods_and_checks": ["Plane-wave PAW DFT on slabs in the DFT code, with no zero-point terms. A learned potential proposed the structures, r²SCAN+rVV10 converged them, and any other method is a single point on those. This sort of step hasn't been checked against measurements. Where 17 of our saddles' energies from the gas were set against experiments, mostly for small molecules on silicon and metals, r²SCAN+rVV10 was off by 0.38 eV on average (70% of their mean size), and too low in 16. On the same structures the error was 0.30 eV (55%) in rev-vdW-DF2, 0.28 eV (51%) in RPBE. RPBE has no dispersion term, so can put a state that dispersion binds, as it does a large adsorbed molecule, far too high. The methods' agreement is therefore also counted without it."], "members": [{"member": "GaP, at a surface Ga atom", "note": "Its own record lists a doubt.", "r²SCAN+rVV10": 1.12, "HSE06-D3(BJ)": 1.0, "rev-vdW-DF2": 1.17, "RPBE": 1.78, "ωB97M-V": 1.47}, {"member": "InP, at a surface In atom", "r²SCAN+rVV10": 0.95, "HSE06-D3(BJ)": 0.86, "rev-vdW-DF2": 1.03, "RPBE": 1.61}], "agreement": {"margin": 0.03, "all methods but RPBE": {"on_each_member's_sign": {"agree": 2, "disagree": 0}, "on_each_pair's_order": {"agree": 1, "disagree": 0}}, "all methods": {"on_each_member's_sign": {"agree": 2, "disagree": 0}, "on_each_pair's_order": {"agree": 1, "disagree": 0}}, "HSE06-D3(BJ) against r²SCAN+rVV10": {"on_each_member's_sign": {"agree": 2, "disagree": 0}, "on_each_pair's_order": {"agree": 1, "disagree": 0}, "mean_difference": -0.105, "mean_absolute_difference_as_percent_of_the_mean_size": 10.1, "mean_absolute_difference_in_changes_between_members_as_percent_of_their_mean_size": 17.6}, "rev-vdW-DF2 against r²SCAN+rVV10": {"on_each_member's_sign": {"agree": 2, "disagree": 0}, "on_each_pair's_order": {"agree": 1, "disagree": 0}, "mean_difference": 0.065, "mean_absolute_difference_as_percent_of_the_mean_size": 6.3, "mean_absolute_difference_in_changes_between_members_as_percent_of_their_mean_size": 17.6}, "RPBE against r²SCAN+rVV10": {"on_each_member's_sign": {"agree": 2, "disagree": 0}, "on_each_pair's_order": {"agree": 1, "disagree": 0}, "mean_difference": 0.66, "mean_absolute_difference_as_percent_of_the_mean_size": 63.8, "mean_absolute_difference_in_changes_between_members_as_percent_of_their_mean_size": 0.0}}}, {"quantity": "the adsorption energy, in eV", "methods_and_checks": ["Plane-wave PAW DFT on slabs in the DFT code, with no zero-point terms. A learned potential proposed the structures, r²SCAN+rVV10 converged them, and any other method is a single point on those. This sort of step hasn't been checked against measurements. Where 17 of our saddles' energies from the gas were set against experiments, mostly for small molecules on silicon and metals, r²SCAN+rVV10 was off by 0.38 eV on average (70% of their mean size), and too low in 16. On the same structures the error was 0.30 eV (55%) in rev-vdW-DF2, 0.28 eV (51%) in RPBE. RPBE has no dispersion term, so can put a state that dispersion binds, as it does a large adsorbed molecule, far too high. The methods' agreement is therefore also counted without it."], "members": [{"member": "GaP, at a surface Ga atom", "note": "Its own record lists a doubt.", "r²SCAN+rVV10": -0.56, "HSE06-D3(BJ)": -0.72, "rev-vdW-DF2": -0.45, "RPBE": -0.04, "ωB97M-V": -0.54}, {"member": "InP, at a surface In atom", "r²SCAN+rVV10": -0.28, "HSE06-D3(BJ)": -0.42, "rev-vdW-DF2": -0.23, "RPBE": 0.16}], "agreement": {"margin": 0.03, "all methods but RPBE": {"on_each_member's_sign": {"agree": 2, "disagree": 0}, "on_each_pair's_order": {"agree": 1, "disagree": 0}}, "all methods": {"on_each_member's_sign": {"agree": 1, "disagree": 1}, "on_each_pair's_order": {"agree": 1, "disagree": 0}}, "HSE06-D3(BJ) against r²SCAN+rVV10": {"on_each_member's_sign": {"agree": 2, "disagree": 0}, "on_each_pair's_order": {"agree": 1, "disagree": 0}, "mean_difference": -0.15, "mean_absolute_difference_as_percent_of_the_mean_size": 35.7, "mean_absolute_difference_in_changes_between_members_as_percent_of_their_mean_size": 7.1}, "rev-vdW-DF2 against r²SCAN+rVV10": {"on_each_member's_sign": {"agree": 2, "disagree": 0}, "on_each_pair's_order": {"agree": 1, "disagree": 0}, "mean_difference": 0.08, "mean_absolute_difference_as_percent_of_the_mean_size": 19.0, "mean_absolute_difference_in_changes_between_members_as_percent_of_their_mean_size": 21.4}, "RPBE against r²SCAN+rVV10": {"on_each_member's_sign": {"agree": 1, "disagree": 1}, "on_each_pair's_order": {"agree": 1, "disagree": 0}, "mean_difference": 0.48, "mean_absolute_difference_as_percent_of_the_mean_size": 114.3, "mean_absolute_difference_in_changes_between_members_as_percent_of_their_mean_size": 28.6}}}, {"quantity": "the reaction energy, in eV", "methods_and_checks": ["Plane-wave PAW DFT on slabs in the DFT code, with no zero-point terms. A learned potential proposed the structures, r²SCAN+rVV10 converged them, and any other method is a single point on those. This sort of step hasn't been checked against measurements. Where 17 of our saddles' energies from the gas were set against experiments, mostly for small molecules on silicon and metals, r²SCAN+rVV10 was off by 0.38 eV on average (70% of their mean size), and too low in 16. On the same structures the error was 0.30 eV (55%) in rev-vdW-DF2, 0.28 eV (51%) in RPBE. RPBE has no dispersion term, so can put a state that dispersion binds, as it does a large adsorbed molecule, far too high. The methods' agreement is therefore also counted without it."], "members": [{"member": "GaP, at a surface Ga atom", "note": "Its own record lists a doubt.", "r²SCAN+rVV10": -0.96, "HSE06-D3(BJ)": -1.04, "rev-vdW-DF2": -0.93, "RPBE": -0.91, "ωB97M-V": -0.91}, {"member": "InP, at a surface In atom", "note": "In HSE06-D3(BJ) another of its products lies lower.", "r²SCAN+rVV10": -1.16, "HSE06-D3(BJ)": -1.23, "rev-vdW-DF2": -1.12, "RPBE": -1.1}], "agreement": {"margin": 0.03, "all methods but RPBE": {"on_each_member's_sign": {"agree": 2, "disagree": 0}, "on_each_pair's_order": {"agree": 1, "disagree": 0}}, "all methods": {"on_each_member's_sign": {"agree": 2, "disagree": 0}, "on_each_pair's_order": {"agree": 1, "disagree": 0}}, "HSE06-D3(BJ) against r²SCAN+rVV10": {"on_each_member's_sign": {"agree": 2, "disagree": 0}, "on_each_pair's_order": {"agree": 1, "disagree": 0}, "mean_difference": -0.075, "mean_absolute_difference_as_percent_of_the_mean_size": 7.1, "mean_absolute_difference_in_changes_between_members_as_percent_of_their_mean_size": 5.0}, "rev-vdW-DF2 against r²SCAN+rVV10": {"on_each_member's_sign": {"agree": 2, "disagree": 0}, "on_each_pair's_order": {"agree": 1, "disagree": 0}, "mean_difference": 0.035, "mean_absolute_difference_as_percent_of_the_mean_size": 3.3, "mean_absolute_difference_in_changes_between_members_as_percent_of_their_mean_size": 5.0}, "RPBE against r²SCAN+rVV10": {"on_each_member's_sign": {"agree": 2, "disagree": 0}, "on_each_pair's_order": {"agree": 1, "disagree": 0}, "mean_difference": 0.055, "mean_absolute_difference_as_percent_of_the_mean_size": 5.2, "mean_absolute_difference_in_changes_between_members_as_percent_of_their_mean_size": 5.0}}}]}